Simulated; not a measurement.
{"formula": "CsNaGa2I8", "space_group": "R-3", "property": "Bader charges", "method": {"name": "r²SCAN+rVV10, with Bader's analysis of the density", "program": "our DFT code", "known_error": "In our tests on over 100 crystals, our DFT code's and VASP's mean charges of an element differed by 0.01 e in the median, and by about 0.3 e at most, in perchlorates, where our DFT code's match a calculation with all the electrons."}, "notes": ["A Bader charge is not an oxidation state: in a salt it's usually smaller, and in an alloy it also counts how the atoms share the space.", "Our own script averages the atoms' charges, and gives any maximum of the density on a bond between two like atoms of a non-metal or metalloid to those atoms.", "The values leave out spin–orbit coupling.", "The remaining notes are on the crystal's structure and ground state.", "The gap of a halide in r²SCAN+rVV10 is typically 25 to 35% too narrow, by our tests.", "With spin–orbit coupling a gap in r²SCAN+rVV10 is usually too narrow, so it needn't be nearer the real one than the gap without."], "values": {"mean_charges_e": {"Cs": 0.85, "Na": 0.87, "Ga": 1.05, "I": -0.48}, "mean_basin_volumes_Å3": {"Cs": 41.9, "Na": 10.3, "Ga": 15.3, "I": 50.7}}, "structure": {"cell": {"a": 7.347, "c": 31.378}, "sites": [["Cs", "3a", 0, 0, 0], ["Na", "3b", 0, 0, 0.5], ["Ga", "6c", 0, 0, 0.252], ["I", "6c", 0, 0, 0.3333], ["I", "18f", 0.0091, 0.3563, 0.5594]], "relaxed_in": "r²SCAN+rVV10", "starting_structure": "a calculated one from the Alexandria database"}, "ground_state": {"method": "r²SCAN+rVV10", "program": "our DFT code", "energy_above_hull_meV_per_atom": 0, "magnetic_order": "none"}, "run_times": {"this_property": ["Our DFT code, r²SCAN+rVV10 single point with Bader charges (12 atoms, 81 k-points): 30 s on 4 vCPUs (Intel Xeon)."]}}